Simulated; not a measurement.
{"formula": "C18H30F2O2P2", "space_group": "P-1", "property": "Bader charges", "method": {"name": "r²SCAN+rVV10, with Bader's analysis of the density", "program": "our DFT code", "known_error": "In our tests on over 100 crystals, our DFT code's and VASP's mean charges of an element differed by 0.01 e in the median, and by about 0.3 e at most, in perchlorates, where our DFT code's match a calculation with all the electrons."}, "notes": ["Sites are numbered by element in the order of the structure's list, and are given only where an element's atoms differ by 0.05 e or more.", "A Bader charge is not an oxidation state: in a salt it's usually smaller, and in an alloy it also counts how the atoms share the space.", "Our own script averages the atoms' charges, and gives any maximum of the density on a bond between two like atoms of a non-metal or metalloid to those atoms.", "The remaining notes are on the crystal's structure and ground state.", "In a crystal of molecules, the gap in r²SCAN+rVV10 was typically 35 to 45% narrower than by G₀W₀ in our tests."], "structure": {"cell": {"a": 6.894, "b": 8.372, "c": 8.492, "alpha": 95.32, "beta": 101.61, "gamma": 105.68}, "sites": [["C", "2i", 0.0457, 0.457, 0.2804], ["C", "2i", 0.0584, 0.0789, 0.6624], ["C", "2i", 0.0849, 0.0831, 0.3784], ["C", "2i", 0.1381, 0.156, 0.5411], ["C", "2i", 0.24, 0.4086, 0.2657], ["C", "2i", 0.3344, 0.488, 0.1331], ["C", "2i", 0.3907, 0.9485, 0.1759], ["C", "2i", 0.4285, 0.1365, 0.2248], ["C", "2i", 0.419, 0.797, 0.6105], ["H", "2i", 0.0145, 0.5905, 0.6183], ["H", "2i", 0.077, 0.5921, 0.831], ["H", "2i", 0.0797, 0.5938, 0.2999], ["H", "2i", 0.0718, 0.0981, 0.8928], ["H", "2i", 0.2315, 0.4384, 0.0126], ["H", "2i", 0.2883, 0.9017, 0.0545], ["H", "2i", 0.2771, 0.8322, 0.6097], ["H", "2i", 0.3549, 0.4501, 0.3815], ["H", "2i", 0.319, 0.8772, 0.2616], ["H", "2i", 0.3623, 0.6237, 0.1555], ["H", "2i", 0.3762, 0.6605, 0.5815], ["H", "2i", 0.4834, 0.4668, 0.1322], ["H", "2i", 0.4904, 0.2019, 0.1312], ["H", "2i", 0.4849, 0.8508, 0.5138], ["H", "2i", 0.4626, 0.0786, 0.8238], ["P", "2i", 0.1737, 0.1779, 0.2096], ["O", "2i", 0.1278, 0.1662, 0.8152], ["F", "2i", 0.2757, 0.3105, 0.5893]], "relaxed_in": "r²SCAN+rVV10", "starting_structure": "a measured one from the Crystallography Open Database"}, "values": {"mean_charges_e": {"C": -0.05, "H": 0.06, "P": 1.49, "O": -1.19, "F": -0.69}, "charges_of_unlike_sites_e": {"C1": -0.02, "C2": 0.6, "C3": -0.52, "C4": 0.51, "C5": -0.5, "C6": -0.02, "C7": -0.03, "C8": -0.47, "C9": -0.02, "H1": 0.02, "H2": 0.01, "H3": 0.02, "H4": 0.59, "H5": 0.03, "H6": 0.01, "H7": 0.01, "H8": 0.03, "H9": 0.01, "H10": 0.02, "H11": 0.01, "H12": 0.02, "H13": 0.02, "H14": 0.01, "H15": 0.03}, "mean_basin_volumes_Å3": {"C": 9.3, "H": 6.4, "P": 15.7, "O": 16.7, "F": 14.5}}, "ground_state": {"method": "r²SCAN+rVV10", "program": "our DFT code", "energy_above_hull_meV_per_atom": 159, "magnetic_order": "none"}, "notes_on_the_results": {"notes": ["The remaining notes are on the crystal's structure and ground state.", "Its volume ends 8% smaller than in the measured structure from which it began. The calculation leaves out thermal and zero-point expansion."]}, "run_times": {"this_property": ["Our DFT code, r²SCAN+rVV10 single point with Bader charges (54 atoms, 96 k-points): 22 s on 16 vCPUs (AMD EPYC)."]}}